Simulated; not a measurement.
{"property": "migration barrier of a dopant or an impurity", "host": "SiGe", "host_structure": "ordered zinc-blende", "guest": "Sn", "defect": "interstitial Sn", "charge": 2, "unpaired_electrons": 0, "choice_of_charge": "A rough first look in r²SCAN tried the charges +4, +2 and 0, and set aside +4, for which it had no lowest form that held its carriers. This one was taken as the lowest of the rest over part of the gap. It needn't be the stable one at a given Fermi level.", "definition": "The highest point of the lowest path that was found on which the guest can travel without end in at least one direction, counted from the defect's lowest form (a form is a relaxed local minimum), at a fixed charge and spin. As for diffusion in equilibrium, the path needn't pass through that form, though a guest that starts there has to get out of it first. The guest may take a host atom's site while that atom stays beside it (within 3.3 Å for the lowest form, unless the path has a lower one, and about 4.7 Å on the way, or 0.3 Å more in the larger cell). It leaves out the energy to form the defect, and any trapping at others.", "method": "Plane-wave PAW DFT in our DFT code, on the host's r²SCAN lattice, with the supercell fixed and all atoms free. Forms were relaxed from many starts and joined by climbing-image elastic bands, in r²SCAN at 420 eV, in 64 sites with 2×2×2 k-points. The search then went on from its low forms and hops in 216 sites with one mean-value k-point. In all it took 256 relaxations and 214 bands in r²SCAN. r²SCAN's barrier is from single points on the deciding structures, at 520 eV with 2×2×2 k-points. HSE06's adds to each of those the change from r²SCAN to HSE06 in the 64-site cell, where both relaxed the forms and the bands. HSE06 had no search of its own. The barrier has no spin polarisation. Single points at 420 eV, with the searches' k-points, then tested the lowest form and the highest saddle against r²SCAN's triplet and, if that lay under 2.5 eV above, against a start with opposite spins. Warnings about magnetism can come from those. A charged cell has a uniform background, and no correction, which would nearly cancel in a barrier. There is no zero-point, thermal, spin–orbit or added dispersion term.", "known_errors": "Against measured barriers of interstitials, r²SCAN missed 13 in covalent semiconductors, mostly silicon, by 0.11 eV on average (at worst 0.75 too low); 5 of H, Li and He in TiO₂, SnO₂ and In₂O₃ by 0.42 eV on average (at worst 1.15 too low); and 10 loosely measured ones, most in nitrides, by 0.43 eV on average (at worst 1.15 too low). HSE06 did about as well. None was of a halogen or in HfO₂, ZrO₂ or Al₂O₃, and a measured barrier can include trapping or be along a harder direction. The search can miss a lower form or path. A second one, with other random starts and twice the effort, moved 3 of 97 barriers by over 0.1 eV. VASP, on the same structures, came within 0.02 eV of 18 r²SCAN barriers of closed-shell defects in hosts with a gap, on average, and 0.11 at worst.", "doubts": ["Some of these results are doubtful; see the notes after them."], "migration_barrier_eV": {"r2SCAN": 1.63, "HSE06": 1.71}, "r2SCAN_barrier_is_for_travel": "in all three dimensions", "directions": {"about": "These are r²SCAN's as relaxed, and those by extent count from form A. Directions and planes are in the conventional cell, and stand for their equivalents, which together may span more dimensions than one path does. All but the lowest had a lighter search, and so are upper bounds.", "r2SCAN_barriers_by_extent_of_travel_eV": {"in all three dimensions": 1.63}, "if_it_never_rests_on_a_host_site": {"r2SCAN_barrier_eV": 1.59, "from_a_form_whose_r2SCAN_energy_is_eV": 0.72, "which_is": "Sn between the sites. Nearest to the guest are 4 Si at 2.61 Å and 6 Ge at 2.90 to 2.91 Å."}}, "path": {"about": "Structures and energies here are r²SCAN's as relaxed, before the final single points, and energies count from form A. A letter stands for all of a form's copies by symmetry, and a hop may be taken either way. Up to five of the lowest forms are listed, with those on the path. Other atoms than those named may lie well off their sites.", "forms": {"A": {"r2SCAN_energy_eV": 0.0, "is": "Sn on a site of Si, with a displaced Ge atom 2.7 Å from it, and a host atom on another element's site. Nearest to the guest are 4 Ge at 2.55 to 2.69 Å and 1 Si at 2.64 Å."}, "B": {"r2SCAN_energy_eV": 0.06, "is": "Sn on a site of Ge, with a displaced Ge atom 2.9 Å from it. Nearest to the guest are 4 Si at 2.53 to 2.65 Å and 1 Ge at 2.89 Å."}, "C": {"r2SCAN_energy_eV": 0.12, "is": "Sn on a site of Si, with a displaced Si atom 2.7 Å from it. Nearest to the guest are 4 Ge at 2.56 to 2.66 Å and 1 Si at 2.67 Å."}, "D": {"r2SCAN_energy_eV": 0.14, "is": "Sn on a site of Ge, with a displaced Si atom 2.9 Å from it, and a host atom on another element's site. Nearest to the guest are 3 Si at 2.53 to 2.63 Å, 1 Ge at 2.57 Å and 1 Si at 2.87 Å."}, "E": {"r2SCAN_energy_eV": 0.16, "is": "Sn on a site of Ge, with a displaced Si atom 2.9 Å from it, and a host atom on another element's site. Nearest to the guest are 3 Si at 2.53 to 2.63 Å, 1 Ge at 2.68 Å and 1 Si at 2.88 Å."}, "F": {"r2SCAN_energy_eV": 0.19, "is": "Sn on a site of Si, with a displaced Ge atom 2.9 Å from it, and a host atom on another element's site. Nearest to the guest are 4 Ge at 2.57 to 2.89 Å and 1 Si at 2.66 Å."}, "G": {"r2SCAN_energy_eV": 0.4, "is": "Sn on a site of Si, with a displaced Si atom 2.9 Å from it. Nearest to the guest are 4 Ge at 2.57 to 2.68 Å and 1 Si at 2.88 Å."}, "H": {"r2SCAN_energy_eV": 0.47, "is": "Sn on a site of Ge, with a displaced Ge atom 2.7 Å from it. Nearest to the guest are 4 Si at 2.51 to 2.65 Å and 1 Ge at 2.68 Å."}}, "hops": [{"hop": 1, "between": ["F", "A"], "largest_moves": "Ge by 2.4 Å", "r2SCAN_energies_along_it_eV": [0.19, 0.52, 1.42, 0.86, 0.2, 0.0]}, {"hop": 2, "between": ["G", "F"], "largest_moves": "Si by 2.4 Å and Ge by 2.4 Å", "r2SCAN_energies_along_it_eV": [0.4, 0.64, 1.24, 1.6, 1.3, 0.59, 0.19]}, {"hop": 3, "between": ["C", "G"], "largest_moves": "Si by 2.4 Å", "r2SCAN_energies_along_it_eV": [0.12, 0.29, 0.85, 1.36, 0.65, 0.4]}, {"hop": 4, "between": ["H", "C"], "largest_moves": "Si by 2.1 Å, Ge by 2.0 Å and Sn by 1.9 Å", "r2SCAN_energies_along_it_eV": [0.47, 0.62, 1.12, 1.5, 1.02, 0.35, 0.12]}, {"hop": 5, "between": ["H", "B"], "largest_moves": "Ge by 2.4 Å", "r2SCAN_energies_along_it_eV": [0.47, 0.72, 1.63, 0.82, 0.24, 0.07], "is_the_highest": true}], "a_sequence_of_hops_that_repeats": [1, 2, 3, 4, 5, 5, 4, 3, 2, 1], "at_the_highest_saddle": "Nearest to the guest are 2 Si at 2.50 to 2.55 Å, 1 Ge at 2.64 Å and 2 Si at 2.77 Å."}, "other_spins_with_energies_over_this_lowest_form": [{"unpaired_electrons": 2, "lowest_form_eV": {"r2SCAN_in_the_smaller_cell": 1.13}, "top_of_its_path_eV": {"r2SCAN_in_the_smaller_cell": 2.1}}], "r2SCAN_as_relaxed_by_sites_in_the_supercell_eV": {"64": 1.61, "216": 1.63, "64, for the larger cell's form and saddle": 1.7}, "structures": {"about": "The cells are the host's r²SCAN ones. The atoms are those within 4.5 Å of the guest, in Å from it, as r²SCAN relaxed them. The saddle needn't lie beside the lowest form.", "space_group": "F-43m (216)", "conventional_cell_ang": [[5.545, 0.0, 0.0], [0.0, 5.545, 0.0], [0.0, 0.0, 5.545]], "supercell_ang": [[0.0, 0.0, 16.635], [16.635, 0.0, 0.0], [0.0, 16.635, 0.0]], "lowest_form": ["Sn 0.00 0.00 0.00", "Ge 1.49 -1.48 -1.45", "Si -1.61 1.62 -1.34", "Ge -1.53 1.53 1.58", "Ge 1.39 1.61 1.64", "Ge -1.61 -1.39 1.65", "Si -0.14 -2.71 -2.68", "Si 2.71 0.15 -2.67", "Si 2.71 -2.71 0.18", "Si -2.93 0.15 -2.62", "Si -0.14 2.93 -2.62", "Si -2.95 -2.68 0.15", "Si 2.69 2.96 0.15", "Si -0.11 -2.68 2.99", "Si 2.69 0.12 2.99", "Si -2.98 2.99 0.10", "Si -0.08 3.01 3.04", "Si -3.01 0.08 3.04", "Ge -1.51 -1.24 -3.99", "Ge 1.25 1.52 -3.99", "Ge -1.51 -4.03 -1.22", "Ge 4.04 1.52 -1.22"], "highest_saddle": ["Sn 0.00 0.00 0.00", "Si 1.29 1.51 -1.51", "Si 1.20 -1.59 1.59", "Ge -2.35 -0.85 0.85", "Si -1.74 -1.61 -1.43", "Si -1.74 1.43 1.61", "Ge 2.53 -0.12 -2.74", "Ge 2.53 2.74 0.12", "Ge 2.50 -2.93 0.10", "Ge 2.50 -0.10 2.93", "Ge -0.33 2.74 -2.74", "Ge -0.27 2.74 2.96", "Ge -0.27 -2.96 -2.74", "Ge -0.37 -2.87 2.87", "Ge -3.12 2.70 0.10", "Ge -3.12 -0.10 -2.70", "Si 3.85 -1.49 -1.28", "Si 3.85 1.28 1.49", "Si 1.08 -1.49 -4.08", "Si 1.08 4.08 1.49", "Ge -3.22 -0.04 3.12", "Ge -3.22 -3.12 0.04"]}, "notes_on_the_results": {"doubts": ["In r²SCAN, at the highest saddle, a mostly empty level lies below the host's valence edge, so the defect may not quite hold this charge there.", "At the highest saddle the closed shell isn't the lowest electronic state. With opposite spins free to part, and no net moment, a single point is lower in r²SCAN by 0.11 eV; in HSE06, on r²SCAN's structure in the smaller cell, by 0.05 eV. At HSE06's own highest saddle no such fall was found. In r²SCAN a state with two unpaired electrons is 0.13 eV lower than the closed shell. The barrier as calculated is the closed shell's, and so may be too high, though another hop, which wasn't tested, could limit its fall."]}, "warnings_in_any_run_including_those_set_aside": {"cutoff_below_recommended": "The cutoff of 420 eV is below the recommended 500 eV.", "neb_end_point": "The last end point has a residual force of 0.0596 eV/Å, so the barrier from this end point is underestimated.", "lost_moment": "An atom or the cell lost its initial magnetic moment.", "changed_spin": "The magnetic moment of an atom or the cell changed by 0.0 Bohr magnetons between two SCF runs.", "neb_electronic_states": "The barrier may be based on energies from two different electronic states."}, "run_times": ["a first look at one charge, with several r²SCAN relaxations side by side, in our DFT code (65 atoms): 512 s on 16 vCPUs (AMD EPYC).", "a stretch of the search, which is many r²SCAN relaxations and elastic bands, in our DFT code, 21 runs (65 to 217 atoms): 2,222 to 7,391 s each on 16 vCPUs (AMD EPYC).", "r²SCAN single point, in our DFT code, 6 runs (65 atoms): 21 to 61 s each on 16 vCPUs (AMD EPYC).", "r²SCAN single point, at the higher cutoff and on the finer mesh, in our DFT code, 6 runs (217 atoms): 290 to 387 s each on 16 vCPUs (AMD EPYC).", "relaxations in r²SCAN and then in HSE06, in our DFT code, 3 runs (65 atoms): 161 to 164 s each on 16 vCPUs (AMD EPYC).", "elastic bands in r²SCAN and then in HSE06, with their ends' relaxations, in our DFT code, 3 runs (65 atoms): 814 to 1,301 s each on 16 vCPUs (AMD EPYC).", "HSE06 single point, in our DFT code (65 atoms): 168 s on 16 vCPUs (AMD EPYC).", "r²SCAN single points that test a closed shell against spin-polarised states, in our DFT code (217 atoms): 761 s on 16 vCPUs (AMD EPYC).", "r²SCAN and HSE06 single points that test a closed shell against spin-polarised states, in our DFT code, 2 runs (65 atoms): 960 to 1,022 s each on 16 vCPUs (AMD EPYC)."]}